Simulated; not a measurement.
{"formula": "Cs2AgBiBr6", "space_group": "Fm-3m", "property": "a first look at the mean thermal expansion and, from orthorhombic up, each axis's", "method": {"name": "quasi-harmonic phonons in a learned potential, starting from the crystal as relaxed in r²SCAN+rVV10", "program": "the learned potential PET-MAD", "settings": {"potential": "PET-MAD"}, "in_general": "The potential, not DFT, relaxes the crystal, whose phonons are calculated with it pulled and pushed. Grüneisen's relation gives the expansion, at the volume of 0 K. A potential's phonons can change erratically with strain. Which axis expands most is often wrong. The potential gives the forces and stresses. Our own scripts relax the crystal and take its compliance and force constants by finite differences, phonopy interpolates those, and the scripts sum over the modes."}, "caution": "Some of these results are doubtful; see the notes after them.", "values": {"mean_linear_thermal_expansion_at_300_K_by_a_learned_potential_in_10⁻⁶/K": null, "mean_linear_thermal_expansion_from_300_to_1000_K_by_a_learned_potential_in_10⁻⁶/K": null, "mean_Grüneisen_parameter_at_300_K_by_a_learned_potential": null, "thermal_pressure_coefficient_at_300_K_by_a_learned_potential_in_MPa/K": null, "Reuss_bulk_modulus_at_300_K_by_a_learned_potential_in_GPa": null, "heat_capacity_at_constant_pressure_at_300_K_by_a_learned_potential_in_J/(K·mol_of_atoms)": null, "thermal_expansion_along_a_at_300_K_by_a_learned_potential_in_10⁻⁶/K": null, "thermal_expansion_along_b_at_300_K_by_a_learned_potential_in_10⁻⁶/K": null, "thermal_expansion_along_c_at_300_K_by_a_learned_potential_in_10⁻⁶/K": null}, "structure": {"cell": {"a": 11.236}, "sites": [["Cs", "8c", 0.25, 0.25, 0.25], ["Ag", "4a", 0, 0, 0], ["Bi", "4b", 0.5, 0.5, 0.5], ["Br", "24e", 0.2472, 0, 0]], "relaxed_in": "r²SCAN+rVV10", "starting_structure": "a calculated one from the Materials Project"}, "notes_on_the_results": {"notes": ["Thermal expansion, quasi-harmonic to first order, in the learned potential PET-MAD, which learned r²SCAN: not settled, since on a structure that the potential relaxed and DFT didn't, the crystal's phonons, averaged over its pulls and pushes, have an imaginary mode of 30i cm⁻¹ at q = (0.04, 0.04, 0.04), which has 100% of its kinetic energy on Br. It may be unstable, or turn so under a slight strain, but a potential can also invent such a mode. Here q is in the reciprocal axes of the conventional cell."]}, "run_times": {"this_calculation": ["The learned potential PET-MAD, relaxation (10 atoms): 11 s on 4 vCPUs (AMD EPYC).", "The learned potential PET-MAD, relaxation, and quasi-harmonic phonons in supercells (10-atom unit cell): 31 s on 4 vCPUs (AMD EPYC).", "Together these used 2.8 vCPU-minutes."]}}